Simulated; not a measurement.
{"formula": "NiPS4", "space_group": "C2/m", "property": "relaxed structure and formation energy", "method": {"name": "r²SCAN+rVV10", "program": "dft", "known_error": "On layered crystals in our tests, it missed measured formation enthalpies by 0.08 eV per atom and volumes by 1.9% on average. Its competing phases and elements may have used any of our builds. Put on one zero, their energies agreed within 0.13 meV per atom in nine of ten, but about one magnetic run in fifty ended in another state."}, "notes": ["A learned potential took the relaxation's first steps, and DFT finished it. No distortion of lower symmetry was looked for, except any that an order of spins or orbitals brings, so the crystal may be unstable against one.", "The hull is built from a list of measured and predicted phases of these elements, in the same method. Most of those were relaxed by a learned potential and then loosely by DFT, which in a few left the potential's cell as it was.", "In our tests the cohesive energies of 22 transition metals missed by 0.4 eV per atom on average, and a compound carries its elements' errors in proportion.", "The states at the Fermi level are averaged over about 0.1 eV.", "A label such as S1 counts that element's sites, in the structure's order.", "Without a U, r²SCAN+rVV10 can turn an insulating sulfide or selenide with moments into a metal, as r²SCAN did GaV₄S₈ in our tests, though most such metals had no gap in HSE06 either.", "r²SCAN+rVV10 can give a metal moments that are too large, or that the real one lacks, and can choose the wrong order."], "caution": "Some of these results are doubtful; see the notes after them.", "structure": {"cell": {"a": 12.619, "b": 3.256, "c": 5.602, "beta": 115.15}, "sites": [["Ni", "2a", 0, 0, 0], ["P", "2d", 0, 0.5, 0.5], ["S", "4i", 0.1144, 0, 0.7747], ["S", "4i", 0.3901, 0, 0.716]], "relaxed_in": "r²SCAN+rVV10", "before_relaxation": {"source": "a calculated one from the Alexandria database", "space_group": "C2/m", "cell": {"a": 13.971, "b": 3.256, "c": 5.612, "beta": 112.08}, "sites": [["Ni", "2a", 0, 0, 0], ["P", "2d", 0, 0.5, 0.5], ["S", "4i", 0.1017, 0, 0.7617], ["S", "4i", 0.4021, 0, 0.7332]]}}, "values": {"formation_energy_eV_per_atom": -0.264, "energy_above_hull_meV_per_atom": 94, "cohesive_energy_eV_per_atom": 3.72, "band_gap_eV": 0.0, "states_at_fermi_level_per_eV_per_atom": 0.23, "unenhanced_sommerfeld_coefficient_mJ_per_K2_per_mol_of_atoms": 0.55, "density_g_per_cm3": 3.47, "volume_Å3_per_atom": 17.36, "magnetic_order": "ferromagnetic", "kind_of_order_is_decided_in_this_method": false, "net_moment_μB_per_formula_unit": 1.0, "dimensions_of_bonding": 2, "is_polar": false, "nearest_neighbours_Å": {"P–S": 2.19, "Ni–S": 2.29}, "neighbours": {"Ni": "6 S at 2.29 Å [NiS₆ octahedron]", "P": "6 S (2 at 2.19 and 4 at 2.28 Å)", "S1": "2 P at 2.28 Å and 1 Ni at 2.29 Å", "S2": "1 P at 2.19 Å and 2 Ni at 2.29 Å"}, "shortest_distances_of_other_pairs_Å": {"Ni–Ni": 3.26}, "lowest_mixture_of_other_formulas": [{"formula": "NiPS3", "space_group": "C2/m", "share_of_atoms": 0.5, "formation_energy_eV_per_atom": -0.428, "structure_is_from": "the Materials Project"}, {"formula": "P2S7", "space_group": "P-1", "share_of_atoms": 0.3, "formation_energy_eV_per_atom": -0.174, "structure_is_from": "the Materials Project"}, {"formula": "NiS2", "space_group": "Pa-3", "share_of_atoms": 0.2, "formation_energy_eV_per_atom": -0.46, "structure_is_from": "the Materials Project"}], "energy_above_that_mixture_meV_per_atom": 94}, "notes_on_the_results": {"notes": ["Through its 6 S, Ni shares edges with 2 Ni and 4 P. Through its 6 S, P shares edges with 4 Ni and 2 P.", "The strongest bonds, judged by their lengths, form layers, and the shortest contact between those is S–S at 3.63 Å.", "The formation energy is relative to ferromagnetic fcc Ni, black P (measured enthalpies usually start from red P or else from white P, which lies higher) and orthorhombic S₈.", "Another structure of this formula, one from Alexandria in space group P-1, lies 22 meV per atom above the crystal.", "The magnetic order is undecided, since the lowest states are too close to rank with confidence.", "It has no gap, as the valence and conduction bands overlap, by at least 0.69 eV."]}, "run_times": {"relaxation_and_ground_state": ["The learned potential PET-OMat, first guess at the structure, which DFT may not use (6 atoms): 12 s on 4 vCPUs (AMD EPYC).", "r²SCAN+rVV10 single point, 2 runs (6 atoms): 9 s (405 k-points, light settings) and 10 s (80 k-points, spin-polarised) on 4 vCPUs (AMD EPYC).", "r²SCAN+rVV10 single point, 19 runs (spin-polarised, light settings): from 6 s (6 atoms, 432 k-points) to 19 s (24 atoms, 120 k-points) on 16 vCPUs (AMD EPYC), summing to 2.9 min.", "r²SCAN+rVV10 relaxation, 9 runs (spin-polarised): from 19 s (6 atoms, 384 k-points, 6 steps) to 59 s (24 atoms, 256 k-points, 7 steps) on 16 vCPUs (AMD EPYC), summing to 5.0 min.", "r²SCAN+rVV10 single point with band energies, 5 runs (6 atoms, 1,024 k-points, spin-polarised): from 11 s (bands at 15 k-points) to 17 s (bands at 516 k-points) on 16 vCPUs (AMD EPYC), summing to 65 s.", "Together these used 2.4 vCPU-hours."]}}